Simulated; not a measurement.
{"formula": "Fe2Ni3Pd3", "space_group": "Pmmm", "property": "magnetic ground state among collinear orders", "method": {"name": "r²SCAN", "program": "dft", "known_error": "On metals of V to Ni other than oxides and halides in our tests, it told rightly whether a magnet has a net moment or is an antiferromagnet in 82 of 96, made strong magnets' net moments 14% too large on average, and gave moments to 13 of 22 that have no magnetic order. Its competing phases and elements may have used any of our builds. Put on one zero, their energies agreed within 0.13 meV per atom in nine of ten, but about one magnetic run in fifty ended in another state."}, "notes": ["The moments are spins alone, and a site's is that within a sphere whose radius is about 0.4 of its atom's shortest bond.", "A label such as Ni1 counts that element's sites, in the structure's order.", "Moments that are too large can reverse the polarisation's sign, as they do in iron.", "r²SCAN puts the magnetic metals Cr, Fe and Co too low in energy beside many of their compounds, so one that has been made can seem unstable, most of all where that element is among its competing phases.", "In our tests r²SCAN made most magnetic metals' net moments too large, a few by over half. A weak moment can be several times too large, and even a large one may not be real."], "caution": "Some of these results are doubtful; see the notes after them.", "structure": {"cell": {"a": 3.659, "b": 3.737, "c": 7.425}, "sites": [["Fe", "2q", 0, 0, 0.2392], ["Ni", "1b", 0.5, 0, 0], ["Ni", "1e", 0, 0.5, 0], ["Ni", "1g", 0, 0.5, 0.5], ["Pd", "1d", 0.5, 0, 0.5], ["Pd", "2t", 0.5, 0.5, 0.241]], "relaxed_in": "r²SCAN", "starting_structure": "a calculated one from the Alexandria database"}, "values": {"magnetic_order": "ferromagnetic", "kind_of_order_is_decided_in_this_method": true, "net_moment_μB_per_formula_unit": 10.01, "magnetisation_T": 1.15, "site_moments_μB": {"Fe": 3.39, "Ni1": 0.9, "Ni2": 0.9, "Ni3": 0.88, "Pd1": 0.34, "Pd2": 0.35}, "spin_polarisation_at_fermi_level_percent": -54, "list_of_orders": [{"order": "parallel spins", "energy_meV_per_magnetic_atom": 0}, {"order": "spins opposed in none of the Fe–Fe pairs at 3.54 Å, none at 3.66 Å, none at 3.75 Å and all at 3.87 Å", "energy_meV_per_magnetic_atom": 58}, {"order": "spins opposed in none of the Fe–Fe pairs at 3.54 Å, none at 3.66 Å, half at 3.75 Å and none at 3.87 Å", "energy_meV_per_magnetic_atom": 66}, {"order": "spins opposed in all of the Fe–Fe pairs at 3.54 Å, none at 3.66 Å, none at 3.75 Å and none at 3.87 Å", "energy_meV_per_magnetic_atom": 89}]}, "ground_state": {"method": "r²SCAN", "program": "dft", "energy_above_hull_meV_per_atom": 41}, "notes_on_the_results": {"notes": ["By their coarse meshes of k-points, the list's energies can be several meV off.", "The polarisation is averaged over about 0.1 eV, and is negative since it favours the minority spin.", "This is the lowest state found from 19 collinear starts. The list's distances and energies, per Fe or Ni atom, are from rougher runs with fewer k-points, on the structure relaxed from parallel spins. With the two compared states relaxed and with the full k-points, the best other state of short period (spins opposed in none of the pairs at 3.54 Å, all at 3.66 Å, none at 3.75 Å and none at 3.87 Å) lies 86 meV per Fe or Ni atom higher. An order that turns over less often, as with two layers up and two down, or unevenly, as with one spin in four, lies closer to parallel spins, at +58 meV per Fe or Ni atom in the rougher runs, but isn't counted as the best other state. At least one more order whose period is longer than the shortest in its direction lies closer too, and isn't counted either. The list leaves out further states, from +90 up."]}}